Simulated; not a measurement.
{"property": "core-level binding energies and their shifts (XPS)", "surface": "hydroxylated α-Al₂O₃(0001), with 15.3 bridging OH per nm²", "species": "What this step leaves on the surface.", "step": "Later ligand exchange, on hydroxylated α-Al₂O₃(0001), with 15.3 bridging OH per nm²: first HfCl₄ binds at O–H and loses Cl as HCl; then the grafted group loses Cl as HCl to another O–H; and in this step the grafted group loses Cl as HCl to another O–H", "equation": "O–H* + (O)₂HfCl₂* → (O)₃HfCl* + HCl", "notation": "A star marks what is bound to the surface. The atoms before a grafted atom count the surface's hydrogens that its ligands have taken, and it may be bonded to more.", "molecules": ["HfCl₄, hafnium tetrachloride", "HCl, hydrogen chloride"], "structure_from": "r²SCAN+rVV10 in our DFT code relaxed it, after a search with a learned potential. In that functional the step's energy is +1.56 eV, where a negative one is downhill. That doesn't show that the step occurs, and the product may have lower forms.", "series": ["Core levels after a step on several surfaces: first HfCl₄ binds at X–H and loses Cl as HCl; then the grafted group loses Cl as HCl to another X–H; and in this step the grafted group loses Cl as HCl to another X–H, changing the surface", "Core levels after a step on hydroxylated α-Al₂O₃(0001), with 15.3 bridging OH per nm²: first MCl₄ binds at O–H and loses Cl as HCl; then the grafted group loses Cl as HCl to another O–H; and in this step the grafted group loses Cl as HCl to another O–H, changing the central atom M", "Core levels after a step on hydroxylated α-Al₂O₃(0001), with 15.3 bridging OH per nm²: first HfL₄ binds at O–H and loses L as HL; then the grafted group loses L as HL to another O–H; and in this step the grafted group loses L as HL to another O–H, changing the ligand L", "Core levels after a step on hydroxylated α-Al₂O₃(0001), with 15.3 bridging OH per nm²: HfCl₄ loses one Cl after another, the first as it arrives from the gas, changing the number of ligands already lost"], "slab": "The slab was cut from the bulk crystal, with 4 Al–O₃–Al layers, of which the lowest is held. Each outer Al was replaced by three H. Its back is bare and relaxed. Here its cell has 49 Al, 84 O, 18 H, Hf and Cl in all, on 1.37 nm², which makes 0.73 of the added species per nm².", "definition": "A binding energy is the energy that takes one electron out of that atom's core shell, with the other electrons relaxed and the nuclei held, as in the main line of an X-ray photoelectron spectrum (XPS). It counts from the clean face's vacuum level, with the substrate's own lines held where they are on the clean face, as spectra are aligned in practice. A measured spectrum counts from the sample's Fermi level, and so lies several eV lower, so it's the distances between the lines here, the substrate's included, that compare with one. A shift is this line less the other, so that a positive one is a higher binding energy. Its initial-state part is the change in the depth of the shell's Kohn–Sham level without a hole, and its final-state part is the rest, which is negative where the hole is better screened. Satellites, multiplets and vibrations are left out.", "method": "Plane-wave PAW DFT in VASP 6.6.1, in r²SCAN, HSE06 and PBEsol, all on that one structure, with a cutoff of 450 eV, real-space projectors, Gaussian smearing of 0.05 eV, the Γ point, and the Coulomb kernel cut off across the vacuum. The PAW files are Al_GW, O, H, Hf_sv_GW and Cl_GW. Each energy is the difference of two self-consistent total energies, with and without the hole (ΔSCF). The hole is spherical and has no spin, and the rest of the core is frozen. The runs have no spin. The electron leaves the slab. Our own classical correction turns the thin slab, with a hole in every cell, into a thick solid with one hole. It treats the hole as a charge in a layered dielectric (after Komsa and Pasquarello, Phys. Rev. Lett. 110, 095505, 2013), whose permittivity is the slab's own answer to a field in r²SCAN. With a hole the bands' fillings are held, with few or no empty bands, so VASP's warnings of too few bands and of their order are expected. The energy is minimised until a step gains under 3 meV, or for at most 16 steps (twice, if those still gain over 30), in PBEsol from the ground state's orbitals, and then in each other functional from the last one's. That aims at the state which grows out of the ground state, though where the hole pulls an empty level down, electrons can drift into it. Charges are Bader's, from critic2, and count the hole's own. They're only a rough guide to a shift, since a hole makes its atom's basin swell, and the border between two atoms of one element moves easily. So a species' gain of Bader electrons overstates what the hole draws from the slab, most of all where its atom is bonded to the surface. A bond here is a distance within about 0.4 Å of the sum of two covalent radii.", "scale": "The calculation gives only differences, so each functional is made to match one measured line of each element, which no shift depends on: Hf 4f7/2 at 14.2 eV from the Fermi level in hafnium (as given by the X-Ray Data Booklet), with HSE06 made to match r²SCAN on HfCl4 gas instead; Cl 2p3/2 at 207.39 eV in HCl gas (as given by Beach, 1985); O 1s at 539.9 eV in H2O gas (as given by Ozaki et al., 2016); Al 2p3/2 at 72.7 eV from the Fermi level in aluminium (as given by Preobrajenski et al., 2021), with HSE06 made to match r²SCAN on AlCl3 gas instead. ", "known_errors": "Our lab check was on OH, water and small molecules on oxides, half of them on TiO₂. r²SCAN missed 14 measured shifts between two lines of one element in one sample by 0.30 eV on average, or 11% of their mean size (HSE06 by 0.31 eV and PBEsol by 0.29 eV), and by 1.1 at most, and had the right sign in 14 of the 14 of 0.2 eV or more. It missed 4 distances between lines of unlike elements by 0.34 eV on average, or 0.16% (HSE06 by 0.26 eV and PBEsol by 0.53 eV), and by 0.5 at most. That met our own marks. It had no case like this one, with such a species on this sort of substrate, so these values' errors may be larger. A transition metal's own line in a compound is less sure: r²SCAN missed 6 measured shifts of Ti, Cr, Fe and Co between gases by 0.45 eV on average, or 18% (HSE06 by 0.30 eV). The scale of Hf and Al is set in a metallic crystal, and carries over to other materials less well. On such scales r²SCAN's binding energies of gases were off from measurements by -0.1 to +0.1 eV for Sn, -1.2 to -0.3 eV for Ti, -1.1 to -0.3 eV for Cr, +0.3 to +0.4 eV for Fe and +0.2 to +0.9 eV for Co (at most 0.3%), and no other element was tested. A distance between such a line and another element's has that error too, and shifts between like compounds should be surer. On the molecules by which we chose the PAW files, r²SCAN's shifts differed on average from those of all-electron PySCF, whose whole core relaxes, by 0.04 eV for Hf (2%; 3 molecules; 0.25 eV in the final-state part alone), 0.09 eV for Cl (3%; 7 molecules; 0.03 eV in the final-state part alone), 0.03 eV for O (2%; 8 molecules; 0.05 eV in the final-state part alone) and 0.15 eV for Al (6%; 6 molecules; 0.09 eV in the final-state part alone). In tests on a few insulators and semiconductors, a line moved by 0.03 eV on average and 0.16 at most with the holes twice as far apart, at the same coverage (21 holes, in PBEsol); by 0.03 eV on average and 0.10 at most with a thicker slab (9 holes, in PBEsol); by 0.01 eV on average and 0.08 at most with a finer k-mesh (15 holes, in PBEsol); by 0.03 eV on average and 0.13 at most with a cutoff of 600 eV and exact projectors (9 holes, in r²SCAN). Between our thin slabs of one compound, the distance of the substrate's own lines from each other varies by up to about 0.4 eV (0.7 in SrTiO₃). No shift of a surface species from a free molecule was checked against measurements, and such a one also has the error of the face's vacuum level. The lines are for this coverage, and include the field of the species in the other cells. In three PBEsol tests outside metals, a quarter of the coverage moved a line by 0.14 to 0.37 eV, or 14 to 27% of the species' change to the vacuum level. A line also depends on its structure: bonds 0.02 Å shorter moved one molecule's Hf 4f by 0.22 eV.", "substrate": {"about": "Its own lines are of a hole on one atom near the clean slab's middle, which is only 4 Å under its outermost atoms, moved by their initial-state shifts to the mean of that element's atoms there.", "binding_energy_eV": {"Al 2p3/2": {"r²SCAN": 77.52, "HSE06": 77.42, "PBEsol": 77.28}, "O 1s": {"r²SCAN": 534.24, "HSE06": 534.16, "PBEsol": 534.34}}, "standard_deviation_of_those_atoms'_levels_in_r²SCAN_eV": {"Al": 0.13, "O": 0.04}, "electronic_permittivity_in_the_slab's_middle_in_r²SCAN": 3.1, "change_of_the_vacuum_level_from_the_clean_face's_in_r²SCAN_eV": 0.93}, "lines": [{"line": "Hf 4f7/2", "atom": "Hf1", "which_is": "Hf in ClHf, bonded to Cl, and to 3 O of the surface", "atoms_like_it_with_itself": 1, "bond_lengths_ang": {"Cl": [2.39], "surface O": [1.9, 1.91, 1.92]}, "height_over_the_clean_face's_outermost_heavy_atom_ang": 0.9, "binding_energy_eV": {"r²SCAN": 20.21, "HSE06": 20.19, "PBEsol": 19.89}, "shifts": [{"from": "free HfCl4's Hf bonded to 4 Cl", "eV": {"r²SCAN": -4.05, "HSE06": -4.07, "PBEsol": -3.99}, "initial-state_part_in_r²SCAN_eV": -3.4, "final-state_part_in_r²SCAN_eV": -0.65}], "in_r²SCAN": {"bader_charge_without_and_with_the_hole_e": [2.49, 2.63], "species'_gain_of_bader_electrons_with_the_hole": 0.65, "correction_for_the_hole's_images_already_included_eV": 2.3}}, {"line": "Cl 2p3/2", "atom": "Cl2", "which_is": "Cl in ClHf, bonded to Hf", "atoms_like_it_with_itself": 1, "bond_lengths_ang": {"Hf": [2.39]}, "height_over_the_clean_face's_outermost_heavy_atom_ang": 3.3, "binding_energy_eV": {"r²SCAN": 203.06, "HSE06": 203.1, "PBEsol": 203.04}, "shifts": [{"from": "free HfCl4's Cl bonded to Hf", "eV": {"r²SCAN": -3.06, "HSE06": -3.05, "PBEsol": -3.1}, "initial-state_part_in_r²SCAN_eV": -2.42, "final-state_part_in_r²SCAN_eV": -0.64}], "in_r²SCAN": {"bader_charge_without_and_with_the_hole_e": [-0.72, 0.08], "species'_gain_of_bader_electrons_with_the_hole": 0.27, "correction_for_the_hole's_images_already_included_eV": 2.58}}, {"line": "O 1s", "atom": "O3", "which_is": "surface O bonded to 2 Al, and to Hf of the species", "atoms_like_it_with_itself": 3, "bond_lengths_ang": {"Al": [1.82, 1.94], "species Hf": [1.91]}, "height_over_the_clean_face's_outermost_heavy_atom_ang": 0.0, "binding_energy_eV": {"r²SCAN": 534.38, "HSE06": 534.33, "PBEsol": 534.5}, "shifts": [{"from": "the substrate's own line", "eV": {"r²SCAN": 0.14, "HSE06": 0.18, "PBEsol": 0.16}, "initial-state_part_in_r²SCAN_eV": 0.2, "final-state_part_in_r²SCAN_eV": -0.06}], "in_r²SCAN": {"bader_charge_without_and_with_the_hole_e": [-1.44, -0.84], "range_of_the_like_atoms'_initial-state_shifts_from_this_one_eV": [-0.11, 0.05], "correction_for_the_hole's_images_already_included_eV": 2.22}}], "agreement_of_the_functionals": {"shifts_whose_sign_they_agree_on": 3, "shifts_whose_sign_they_disagree_on": 0, "their_mean_span": "0.06 eV, or 2% of the shifts' mean size"}, "clean_face's_top_atoms'_binding_energies_in_r²SCAN_eV": ["O bonded to H and 2 Al, 0.0 Å deep: 535.89", "O bonded to 4 Al, 2.2 Å deep: 534.48"], "structure": {"about": "In Å, with z along the outward normal. The atoms with lines are numbered, and the rest of the species and the slab's nearest atoms follow.", "cell_ang": [[12.576, 0.0, 0.0], [-6.288, 10.891, 0.0], [0.0, 0.0, 20.0]], "atoms": ["Hf1 0.00 0.00 0.00", "Cl2 -0.03 -0.15 2.39", "O3 1.58 -0.63 -0.87", "Al 2.69 0.48 -1.78", "O -0.26 1.66 -0.89", "O -1.30 -1.12 -0.86", "Al 1.82 -2.12 -2.09", "H 0.95 -2.99 -0.02", "O 3.18 -2.68 -0.88", "O 2.98 -0.96 -3.03", "O 0.64 -3.08 -0.92", "H 3.89 -2.02 -0.80", "O 1.31 0.97 -3.03", "O 4.22 0.00 -0.95", "O 2.28 1.99 -0.87", "O 0.23 -1.68 -3.02", "H 4.37 0.17 -0.02", "O -2.80 0.92 -0.83", "Al -1.75 2.05 -1.82", "Al -0.91 -2.64 -1.77", "Al 0.93 2.59 -2.05", "O -1.51 0.59 -3.03", "Al 0.02 -0.04 -3.88", "Al -2.68 -0.56 -2.09", "H 3.01 2.62 -0.78"]}, "run_times": ["the ground state of a slab in VASP, in PBEsol and then r²SCAN and then HSE06, with its answer to a field (153 atoms): 1,814 s on 16 vCPUs (AMD EPYC).", "a core hole of a slab in VASP, in PBEsol and then r²SCAN and then HSE06, 3 runs (153 atoms): 1,122 to 1,544 s each on 16 vCPUs (AMD EPYC)."]}